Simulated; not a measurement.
{"series": "Al in place of Ni at the asymmetric 35.4° boundary (1 -4 1)/(-11 -4 5) (Σ27) of NiAl (CsCl type)", "what_changes": "the coverage", "about": "These values are gathered from the members' own records, and the series may have further members that aren't given here. A pair of members is compared in the methods that have both. The methods disagree on it if two put it in opposite orders, each by more than any stated margin, and it's otherwise too close to tell if one is within that margin. Signs are counted likewise. A percentage is null where the mean size is within the margin. Agreement between methods doesn't show that they're right.", "quantities": [{"quantity": "the added specific resistance at 300 K, in fΩ m²", "methods_and_checks": ["Plane-wave DFT, of one flat boundary in a small repeat, which r²SCAN relaxed from learned potentials' proposals. Clean, it has about 0.7 fΩ m² in r²SCAN. A resistance is from the Landauer transmission, and leaves out the perfect crystals' ballistic one. We found no usable measurement of what a known amount of an impurity adds to a boundary's resistance. On elemental metals' clean boundaries this method missed its lab check, as in earlier studies, since real polycrystals resisted up to several times as much. These energies haven't been compared with measurements."], "members": [{"member": "1.92 per nm²", "note": "The added resistance includes any change of the host's own form, which wasn't told apart from the guests' effect.", "r²SCAN": -0.018, "PBEsol": -0.017, "LAK": -0.028}, {"member": "3.83 per nm²", "note": "The added resistance includes any change of the host's own form, which wasn't told apart from the guests' effect.", "r²SCAN": 0.232, "PBEsol": 0.212, "LAK": 0.243}, {"member": "7.66 per nm²", "note": "The added resistance includes any change of the host's own form, which wasn't told apart from the guests' effect. The disturbed atoms spread over 12 Å, which leaves on average only 4 Å of undisturbed crystal between one boundary and the next, so thicker grains may give other values.", "r²SCAN": 0.541, "PBEsol": 0.491, "LAK": 0.567}], "agreement": {"margin": 0.01, "all methods": {"on_each_member's_sign": {"agree": 3, "disagree": 0}, "on_each_pair's_order": {"agree": 3, "disagree": 0}}, "PBEsol against r²SCAN": {"on_each_member's_sign": {"agree": 3, "disagree": 0}, "on_each_pair's_order": {"agree": 3, "disagree": 0}, "mean_difference": -0.023, "mean_absolute_difference_as_percent_of_the_mean_size": 9.0, "mean_absolute_difference_in_changes_between_members_as_percent_of_their_mean_size": 9.1}, "LAK against r²SCAN": {"on_each_member's_sign": {"agree": 3, "disagree": 0}, "on_each_pair's_order": {"agree": 3, "disagree": 0}, "mean_difference": 0.009, "mean_absolute_difference_as_percent_of_the_mean_size": 5.9, "mean_absolute_difference_in_changes_between_members_as_percent_of_their_mean_size": 6.4}}}, {"quantity": "the segregation energy from the bulk, in eV for each guest, which favours the boundary if negative", "methods_and_checks": ["Plane-wave DFT, of one flat boundary in a small repeat, which r²SCAN relaxed from learned potentials' proposals. Clean, it has about 0.7 fΩ m² in r²SCAN. A resistance is from the Landauer transmission, and leaves out the perfect crystals' ballistic one. We found no usable measurement of what a known amount of an impurity adds to a boundary's resistance. On elemental metals' clean boundaries this method missed its lab check, as in earlier studies, since real polycrystals resisted up to several times as much. These energies haven't been compared with measurements."], "members": [{"member": "1.92 per nm²", "note": "The added resistance includes any change of the host's own form, which wasn't told apart from the guests' effect.", "r²SCAN": -1.64, "PBEsol": -1.66, "RPBE": -1.49}, {"member": "3.83 per nm²", "note": "The added resistance includes any change of the host's own form, which wasn't told apart from the guests' effect.", "r²SCAN": -1.43, "PBEsol": -1.45, "RPBE": -1.31}, {"member": "7.66 per nm²", "note": "The added resistance includes any change of the host's own form, which wasn't told apart from the guests' effect. The disturbed atoms spread over 12 Å, which leaves on average only 4 Å of undisturbed crystal between one boundary and the next, so thicker grains may give other values.", "r²SCAN": -1.17, "PBEsol": -1.18, "RPBE": -1.08}], "agreement": {"margin": 0.1, "all methods": {"on_each_member's_sign": {"agree": 3, "disagree": 0}, "on_each_pair's_order": {"agree": 3, "disagree": 0}}, "PBEsol against r²SCAN": {"on_each_member's_sign": {"agree": 3, "disagree": 0}, "on_each_pair's_order": {"agree": 3, "disagree": 0}, "mean_difference": -0.0167, "mean_absolute_difference_as_percent_of_the_mean_size": 1.2, "mean_absolute_difference_in_changes_between_members_as_percent_of_their_mean_size": 2.1}, "RPBE against r²SCAN": {"on_each_member's_sign": {"agree": 3, "disagree": 0}, "on_each_pair's_order": {"agree": 3, "disagree": 0}, "mean_difference": 0.12, "mean_absolute_difference_as_percent_of_the_mean_size": 8.5, "mean_absolute_difference_in_changes_between_members_as_percent_of_their_mean_size": 12.8}}}]}